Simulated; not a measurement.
{"formula": "Ba2BiPdO6", "space_group": "C2/m", "property": "Bader charges", "method": {"name": "r²SCAN, with Bader's analysis of the density", "program": "our DFT code", "known_error": "In our tests on over 100 crystals, our DFT code's and VASP's mean charges of an element differed by 0.01 e in the median, and by about 0.3 e at most, in perchlorates, where our DFT code's match a calculation with all the electrons."}, "notes": ["Sites are numbered by element in the order of the structure's list, and are given only where an element's atoms differ by 0.05 e or more.", "A Bader charge is not an oxidation state: in a salt it's usually smaller, and in an alloy it also counts how the atoms share the space.", "Our own script averages the atoms' charges, and gives any maximum of the density on a bond between two like atoms of a non-metal or metalloid to those atoms.", "The values leave out spin–orbit coupling.", "The remaining notes are on the crystal's structure and ground state.", "r²SCAN can choose the wrong magnetic order, or give one to a crystal that really has none."], "caution": "The crystal's structure or ground state is in some doubt; see the notes after the results.", "structure": {"cell": {"a": 11.638, "b": 5.665, "c": 5.243, "beta": 110.73}, "sites": [["Ba", "4i", 0.2689, 0, 0.7883], ["Bi", "2a", 0, 0, 0], ["Pd", "2d", 0, 0.5, 0.5], ["O", "4i", 0.1807, 0, 0.2524], ["O", "8j", 0.0668, 0.26, 0.7824]], "relaxed_in": "r²SCAN", "starting_structure": "a calculated one from the Alexandria database"}, "values": {"mean_charges_e": {"Ba": 1.6, "Bi": 2.51, "Pd": 1.1, "O": -1.13}, "charges_of_unlike_sites_e": {"O1": -1.22, "O2": -1.09}, "mean_basin_volumes_Å3": {"Ba": 23.2, "Bi": 13.3, "Pd": 16.8, "O": 14.2}}, "ground_state": {"method": "r²SCAN", "program": "our DFT code", "energy_above_hull_meV_per_atom": 112, "magnetic_order": "antiferromagnetic"}, "notes_on_the_results": {"notes": ["The remaining notes are on the crystal's structure and ground state.", "Without a U, the gap in r²SCAN of a compound with moments on an open d shell can be several times too narrow."]}, "run_times": {"this_property": ["Our DFT code, r²SCAN single point with Bader charges (20 atoms, 300 k-points, spin-polarised): 81 s on 16 vCPUs (AMD EPYC)."]}}